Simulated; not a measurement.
{"formula": "Sr2Zn4SnGe3", "space_group": "P-4m2", "property": "optical response and colour of a metal", "method": {"name": "r²SCAN", "program": "dft", "known_error": "In our tests on 21 metals, its reflectance near 633 nm missed the measured one by 4 percentage points in the median, but by 19 to 28 in copper, TiN and AuAl₂, and in an earlier test by 38 in VN."}, "notes": ["The spectrum is that of independent particles, without local fields or spin–orbit coupling. The free electrons' damping isn't calculated, but taken as 0.1 eV. The transitions between bands are smeared by 0.1 eV, and their lifetimes, which would smooth peaks and dips, are left out.", "A reflectance is a flat surface's at normal incidence, and the colour is that of its mirror reflection in daylight. They and ε are means over polarisations. The film is free-standing and has that mean ε, and the sunlight is AM1.5G. The sphere is far smaller than the wavelength, and a value for a range is a mean over photon energy.", "The lowest plasmon is taken as the first energy at which ε₁ rises through zero with an ε₂ under 2, or under 5 if that zero is sharp. The strongest peak of energy loss can lie far higher. Over 8 eV ε₁ often grazes zero, so the plasmon can be many eV wide, and another zero could have counted. Its energy hasn't been tested against measurement."], "structure": {"cell": {"a": 4.43, "c": 10.789}, "sites": [["Sr", "2g", 0, 0.5, 0.2384], ["Zn", "1a", 0, 0, 0], ["Zn", "1b", 0.5, 0.5, 0], ["Zn", "2g", 0, 0.5, 0.6435], ["Sn", "1c", 0.5, 0.5, 0.5], ["Ge", "1d", 0, 0, 0.5], ["Ge", "2g", 0, 0.5, 0.8715]], "relaxed_in": "r²SCAN", "starting_structure": "a calculated one from the Alexandria database"}, "values": {"unscreened_plasma_energy_of_free_electrons_eV": 4.76, "least_unscreened_plasma_energy_over_polarisations_eV": 1.25, "polarisation_of_plasmon_and_onset": "across c", "lowest_plasmon_eV": 13.27, "interband_onset_eV": null, "reflectance_percent": {"450 nm": 55, "550 nm": 50, "633 nm": 48, "650 nm": 48}, "permittivity_at_633_nm": {"ε1": 11, "ε2": 20}, "interband_ε2": {"0.5 eV": 42, "0.75 eV": 22, "1 eV": 12, "1.25 eV": 8.4, "1.5 eV": 7.8, "2 eV": 20, "3 eV": 23, "5 eV": 6.4}, "colour_CIELAB": {"L*": 76, "a*": -1, "b*": -5, "C*": 5}, "sunlight_absorbed_by_an_opaque_piece_percent": 43, "daylight_through_a_10_nm_film_percent": 20, "width_of_hyperbolic_range_eV": 1.03, "absorption_of_a_small_sphere_in_water_um2_per_um3": {"400 to 700 nm": 10, "700 to 1350 nm": 6.8}, "mean_interband_ε2_from_800_to_2500_nm": 17}, "ground_state": {"method": "r²SCAN", "program": "dft", "energy_above_hull_meV_per_atom": 4, "magnetic_order": "none"}, "notes_on_the_results": {"notes": ["The free electrons' plasma energy is 4.76 eV (5.8 across c and 1.2 along c). The plasmon is given for light polarised across c, where the crystal conducts best. That polarisation's ε₁ first rises through zero at 1.55 eV, but with an ε₂ of 9.1 that is too damped to count as a plasmon. The lowest zero that is sharp, or has little loss, is the plasmon at 13.27 eV.", "Up to 8 eV, the mean ε₂ of the transitions between bands has a local peak of 26 at 2.5 eV. For light polarised across c, the ε₂ of the transitions between bands is already over 1 at 0.3 eV, the lowest energy that is looked at, so no onset is given. A clear window, in which it stays under 1 just above the plasmon, is looked for only where the plasmon lies under 5 eV.", "At 633 nm, by axis, ε is 5.6 + 14i across c and 23 + 33i along c. Depending on the polarisation, it reflects 43% across c and 57% along c, a contrast of 14 points.", "Between 0.5 and 5 eV, a small sphere of it in water absorbs with its most prominent peak at 1.48 eV, where its cross-section for each volume is 13 μm² per μm³ and ε is −2.9 + 8.7i for the polarisation that absorbs most. By 5 eV that cross-section has risen further, to 70. The sphere's plasmon needs ε₁ near −3.5 and a small ε₂.", "From 0.3 eV, the lowest energy that is looked at, to 1.33 eV the crystal is hyperbolic: ε₁ is negative for one polarisation and positive for another, and in both larger in size than ε₂. The loss matters least at 0.36 eV, where ε is −222 + 120i across c and 22 + 10i along c. Its upper end is set by the negative ε₁, and just beyond it ε is −8.9 + 9.0i across c."]}, "run_times": {"this_property": ["r²SCAN single point with independent-particle optics (10 atoms, 294 k-points, 71 empty bands, k·p interpolation between the k-points): 37 min on 4 vCPUs (AMD EPYC)."]}}